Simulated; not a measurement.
{"formula": "Zn2Cr2O7", "space_group": "Cm", "property": "Bader charges", "method": {"name": "r²SCAN+U (U = 1 eV on Cr), with Bader's analysis of the density", "program": "our DFT code", "known_error": "In our tests on over 100 crystals, our DFT code's and VASP's mean charges of an element differed by 0.01 e in the median, and by about 0.3 e at most, in perchlorates, where our DFT code's match a calculation with all the electrons."}, "notes": ["Sites are numbered by element in the order of the structure's list, and are given only where an element's atoms differ by 0.05 e or more.", "A Bader charge is not an oxidation state: in a salt it's usually smaller, and in an alloy it also counts how the atoms share the space.", "Our own script averages the atoms' charges, and gives any maximum of the density on a bond between two like atoms of a non-metal or metalloid to those atoms.", "The remaining notes are on the crystal's structure and ground state.", "r²SCAN+U can choose the wrong magnetic order, or give one to a crystal that really has none.", "With a U, an order of the d orbitals can distort a crystal far more than it really does."], "structure": {"cell": {"a": 6.55, "b": 8.399, "c": 5.051, "beta": 107}, "sites": [["Zn", "4b", 0, 0.1865, 0], ["Cr", "2a", 0.2059, 0, 0.6313], ["Cr", "2a", 0.6806, 0, 0.4474], ["O", "2a", 0.0709, 0, 0.2679], ["O", "2a", 0.4851, 0, 0.5863], ["O", "2a", 0.9145, 0, 0.7118], ["O", "4b", 0.1732, 0.3427, 0.2614], ["O", "4b", 0.2488, 0.1778, 0.8264]], "relaxed_in": "r²SCAN+U (U = 1 eV on Cr)", "starting_structure": "a calculated one from the Alexandria database"}, "values": {"mean_charges_e": {"Zn": 1.43, "Cr": 2.14, "O": -1.02}, "charges_of_unlike_sites_e": {"Cr1": 2.06, "Cr2": 2.23, "O1": -1.15, "O2": -0.91, "O3": -1.08, "O4": -0.89, "O5": -1.11}, "mean_basin_volumes_Å3": {"Zn": 9.6, "Cr": 7.3, "O": 14.1}}, "ground_state": {"method": "r²SCAN+U", "program": "our DFT code", "energy_above_hull_meV_per_atom": 78, "magnetic_order": "ferromagnetic"}, "notes_on_the_results": {"notes": ["The remaining notes are on the crystal's structure and ground state.", "The crystal's relaxation began in space group C2/m with 11 atoms in the primitive cell, and didn't keep that symmetry.", "In our tests on oxides of tetravalent or pentavalent Cr, so narrow a gap in r²SCAN with a U was typically a quarter of HSE06's. So it may be several times too narrow, though the only one that we could set against measurement was too wide."]}, "run_times": {"this_property": ["Our DFT code, r²SCAN+U single point with Bader charges (11 atoms, 360 k-points, spin-polarised): 42 s on 16 vCPUs (AMD EPYC)."]}}